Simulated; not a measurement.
{"material": "amorphous SiO₂/largely crystalline HfO₂ with an oxide layer of 75% Li and 25% Pb", "family": "dipole layers between amorphous silica and largely crystalline hafnia", "design": {"dopant": "Li", "codopant": "Pb", "share": 25}, "added_cations_1e14_per_cm2": {"Li": 5.44, "Pb": 1.81}, "method": "Learned potentials made this structure. NEP89 quenched the two films, and PET-MAD relaxed them, and then, with every mass set to 25 u, melted the middle of the stack at 5000 K, held it at 3200 K for 4.5 ps, cooled it to 1400 K in 9 ps and then to 100 K, and relaxed it. r²SCAN at 500 eV (PAW, Γ point, dipole correction) then relaxed it for up to 12 steps, towards 0.12 eV/Å. Atoms tagged 0 stayed where the potentials put them, and those tagged 2 moved as one body. The undoped stacks' and crystalline oxides' values were calculated beforehand in the DFT code, with the same PAW files. A threshold shift is the vacuum step of a blank, which is the same stack with a layer of HfO₂, less this stack's.", "check_against_measurements": "This method missed its check: for six elements, differences between mean shifts were 0.32 V off, where 0.25 was allowed and predicting no change gives 0.44. That supports a large change's direction, and not its size. The other quantities are unchecked. No measured shift was compared for Li. No measured shift was compared for Pb.", "limits": "There is no silicon channel, gate metal or fixed charge, and the layer was put at the interface by hand. The potentials have no explicit long-range electrostatics. PET-MAD's energies favour large dipoles more than r²SCAN's do, so it probably exaggerates differences between layers. The slab's free faces can set its gap. The melt's height is fixed by an assumed volume for each oxide, which the added thickness mostly repeats.", "note": "This is one small glass. Its step scatters from glass to glass by 0.6 to 1.2 V, depending on the layer, so only the mean of many is a prediction. A state's shares are as the DFT code divides it among the atoms, and another division would give other shares.", "zero_of_the_shifts": "The blank only adds HfO₂ to HfO₂, which should shift nothing, yet its vacuum step lies 0.26 ± 0.05 V from that of the stack with no layer, for an unknown cause. So the zero of these shifts is unsure by about that much, and those from the blank were mostly more negative than the measured ones.", "threshold_shift_of_all_cells_V": {"mean": -0.996, "standard_error": 0.079, "cells": 126, "mean_from_the_stack_with_no_layer": -0.726}, "r2SCAN": {"vacuum_step_hafnia_less_silica_eV": -0.746, "slab_gap_eV": 4.213, "highest_filled_state_shares": {"Si": 0.03, "O": 0.76, "Hf": 0.01, "Li": 0.01, "Pb": 0.18}, "lowest_empty_state_shares": {"Si": 0.02, "O": 0.39, "Hf": 0.12, "Li": 0.02, "Pb": 0.45}, "threshold_shift_V": -1.166, "largest_force_left_eV_per_angstrom": 0.345, "dopants": {"Li": {"effective_coordination_number": 3.27, "oxygen_bond_angstrom": 1.965, "share_of_its_oxygens_on_Si": 0.57, "share_of_its_oxygens_on_Hf": 0.48}, "Pb": {"effective_coordination_number": 3.16, "oxygen_bond_angstrom": 2.35, "share_of_its_oxygens_on_Si": 0.83, "share_of_its_oxygens_on_Hf": 0.5}}, "Si_O_Si_bridges": 41, "oxygens_on_one_Si": 14, "O_O_bonds": 0}, "structure_from_the_learned_potentials": {"cell_angstrom": [10.5, 10.5, 28.0], "elements": "Si Si O O O O Si Si O Si Si Si O O Si O O O O O Si Si Si O Si Si O O Si Si O Si O O O O O Si Si O O O O O O O O O O O Si O Si O O O Si O O O Si O O O O O O O O Si Si O O O O O O O O Hf Hf O Hf Hf O O Hf O O Hf Hf O O O Hf O O O O O O O Hf O O Hf Hf Hf Hf O O Hf Hf O O O Hf Hf O O O O O O Hf O O Hf Hf O O O O Hf O O Hf O O O Hf O Hf O Li O Pb Pb O Li O Li O Li Li O Li", "tags": "0101000101110111110101010110000011101111000110111011010110100001100110101222221122222221122112121212111111122221122122211121221212122111112211111111111111111", "positions_angstrom": [[0.085, 1.847, 6.409], [1.085, 8.262, 9.515], [5.733, 1.923, 9.072], [2.854, 5.267, 11.619], [9.48, 2.924, 5.778], [9.494, 8.159, 6.349], [8.336, 3.964, 6.405], [2.26, 0.119, 11.164], [6.788, 7.422, 6.12], [3.836, 3.969, 11.385], [6.775, 1.386, 10.215], [3.286, 1.668, 13.501], [6.843, 3.628, 5.83], [0.265, 5.544, 11.425], [4.99, 9.551, 10.663], [8.429, 5.585, 10.294], [3.834, 8.516, 14.67], [8.562, 9.572, 15.604], [8.656, 5.58, 6.301], [6.471, 8.481, 14.301], [0.212, 9.227, 6.7], [9.509, 4.65, 11.022], [4.4, 2.756, 8.677], [8.901, 3.771, 12.197], [8.275, 7.118, 6.781], [8.661, 7.191, 9.947], [1.644, 9.132, 10.773], [4.267, 8.167, 5.338], [3.259, 9.254, 6.088], [3.869, 7.798, 8.456], [1.657, 8.867, 5.977], [5.261, 3.991, 6.092], [7.193, 2.802, 14.343], [5.118, 9.257, 12.251], [2.623, 0.34, 12.783], [4.216, 2.88, 5.466], [3.762, 0.069, 10.43], [6.43, 1.682, 13.398], [5.007, 8.268, 13.577], [3.517, 3.394, 9.862], [1.594, 2.156, 5.86], [10.28, 0.24, 6.213], [2.362, 7.375, 8.884], [4.743, 8.121, 9.831], [1.322, 1.287, 10.696], [8.092, 7.309, 8.402], [8.297, 1.703, 9.683], [4.886, 1.496, 13.853], [6.585, 1.9, 11.769], [3.715, 9.208, 7.659], [8.289, 2.818, 15.623], [7.944, 8.039, 11.047], [5.203, 6.975, 6.017], [8.125, 4.13, 16.684], [8.313, 3.641, 7.986], [7.226, 0.295, 13.722], [7.101, 9.8, 15.057], [0.012, 2.103, 8.011], [10.291, 7.394, 9.852], [4.516, 6.73, 7.457], [3.172, 1.799, 6.137], [5.078, 5.465, 5.392], [3.427, 1.845, 7.748], [4.971, 6.814, 12.937], [10.18, 3.611, 9.912], [3.462, 0.288, 5.581], [4.916, 3.97, 7.704], [2.41, 2.249, 14.716], [6.404, 10.288, 10.281], [9.313, 2.744, 8.879], [1.456, 5.542, 12.47], [0.502, 9.185, 8.319], [5.936, 9.432, 18.642], [4.479, 4.012, 20.849], [2.003, 2.256, 22.607], [4.812, 5.762, 22.661], [10.062, 2.254, 22.662], [2.003, 5.759, 22.608], [3.154, 7.434, 16.928], [9.682, 5.56, 17.224], [3.369, 9.258, 21.134], [7.252, 9.26, 22.606], [5.957, 7.508, 22.236], [0.705, 4.004, 22.236], [4.479, 0.509, 20.85], [1.952, 7.509, 20.648], [0.704, 7.505, 22.235], [0.323, 0.678, 17.427], [0.483, 5.868, 15.737], [0.708, 0.505, 22.237], [8.62, 9.257, 21.134], [3.336, 2.81, 12.348], [8.172, 5.687, 18.933], [9.732, 0.506, 20.849], [4.538, 9.147, 17.205], [7.202, 7.505, 20.648], [0.457, 3.708, 17.31], [2.003, 9.257, 22.607], [0.723, 9.02, 18.657], [7.253, 5.76, 22.608], [5.833, 2.145, 18.375], [3.255, 9.122, 18.995], [7.035, 3.828, 18.557], [2.926, 5.537, 15.034], [2.714, 2.238, 18.984], [1.937, 7.457, 18.598], [1.968, 4.128, 18.587], [3.368, 5.761, 21.134], [5.954, 0.508, 22.236], [4.811, 9.258, 22.661], [7.25, 2.257, 22.606], [2.027, 7.396, 15.018], [9.924, 9.38, 17.056], [10.062, 5.755, 22.659], [1.952, 4.008, 20.651], [0.827, 8.635, 15.922], [8.618, 2.255, 21.135], [8.619, 5.756, 21.134], [4.809, 2.261, 22.662], [8.448, 9.417, 18.776], [3.39, 0.3, 17.091], [6.082, 10.255, 16.244], [9.729, 4.004, 20.85], [8.408, 2.216, 19.051], [3.369, 2.26, 21.134], [7.202, 0.507, 20.65], [8.059, 1.556, 16.604], [5.954, 4.009, 22.237], [1.538, 4.002, 15.444], [7.199, 4.009, 20.651], [8.889, 7.414, 17.19], [1.952, 0.51, 20.649], [9.73, 7.507, 20.847], [7.28, 7.678, 18.455], [5.504, 4.839, 18.071], [3.13, 5.763, 19.057], [7.1, 0.658, 18.3], [1.156, 4.258, 13.422], [4.48, 7.51, 20.847], [10.062, 9.255, 22.661], [1.966, 0.324, 18.473], [0.594, 5.911, 18.602], [4.526, 5.671, 16.594], [5.78, 7.358, 17.15], [4.102, 2.178, 17.465], [5.296, 4.535, 11.624], [10.359, 2.239, 12.928], [6.91, 5.438, 13.251], [3.088, 4.014, 16.933], [4.206, 5.325, 13.748], [9.792, 2.966, 15.042], [9.785, 2.153, 17.64], [1.567, 6.99, 13.142], [4.681, 6.441, 11.188], [7.364, 9.284, 12.142], [5.561, 5.153, 15.065], [1.495, 2.614, 9.556]]}, "structure_after_r2SCAN": {"cell_angstrom": [10.5, 10.5, 28.0], "elements": "Si Si O O O O Si Si O Si Si Si O O Si O O O O O Si Si Si O Si Si O O Si Si O Si O O O O O Si Si O O O O O O O O O O O Si O Si O O O Si O O O Si O O O O O O O O Si Si O O O O O O O O Hf Hf O Hf Hf O O Hf O O Hf Hf O O O Hf O O O O O O O Hf O O Hf Hf Hf Hf O O Hf Hf O O O Hf Hf O O O O O O Hf O O Hf Hf O O O O Hf O O Hf O O O Hf O Hf O Li O Pb Pb O Li O Li O Li Li O Li", "tags": "0101000101110111110101010110000011101111000110111011010110100001100110101222221122222221122112121212111111122221122122211121221212122111112211111111111111111", "positions_angstrom": [[0.085, 1.847, 6.409], [1.118, 8.298, 9.532], [5.733, 1.923, 9.072], [3.214, 5.119, 11.79], [9.48, 2.924, 5.778], [9.494, 8.159, 6.349], [8.336, 3.964, 6.405], [2.475, 0.086, 11.126], [6.788, 7.422, 6.12], [4.178, 3.916, 11.256], [6.815, 1.34, 10.162], [3.676, 1.531, 13.392], [6.843, 3.628, 5.83], [0.668, 5.397, 11.182], [5.159, 9.428, 10.598], [8.702, 5.52, 10.17], [4.169, 8.099, 14.49], [8.992, 9.192, 15.423], [8.656, 5.58, 6.301], [6.825, 8.222, 14.163], [0.212, 9.227, 6.7], [9.756, 4.651, 11.001], [4.4, 2.756, 8.677], [9.144, 3.951, 12.293], [8.275, 7.118, 6.781], [8.695, 7.136, 9.918], [1.738, 9.159, 10.756], [4.267, 8.167, 5.338], [3.259, 9.254, 6.088], [3.869, 7.798, 8.456], [1.657, 8.867, 5.977], [5.261, 3.991, 6.092], [7.581, 2.517, 14.28], [5.35, 9.05, 12.169], [2.933, 0.24, 12.707], [4.216, 2.88, 5.466], [3.946, -0.033, 10.376], [6.734, 1.442, 13.371], [5.363, 7.96, 13.411], [3.48, 3.353, 9.845], [1.594, 2.156, 5.86], [10.28, 0.24, 6.213], [2.362, 7.375, 8.884], [4.864, 8.064, 9.734], [1.562, 1.304, 10.731], [8.092, 7.309, 8.402], [8.321, 1.66, 9.616], [5.218, 1.221, 13.884], [6.794, 1.732, 11.762], [3.715, 9.208, 7.659], [8.68, 2.452, 15.534], [7.701, 7.715, 11.005], [5.203, 6.975, 6.017], [8.482, 3.743, 16.588], [8.313, 3.641, 7.986], [7.543, 0.042, 13.648], [7.51, 9.499, 14.955], [0.012, 2.103, 8.011], [10.271, 7.562, 10.015], [4.516, 6.73, 7.457], [3.172, 1.799, 6.137], [5.078, 5.465, 5.392], [3.427, 1.845, 7.748], [5.554, 6.505, 12.782], [10.235, 3.459, 9.966], [3.462, 0.288, 5.581], [4.916, 3.97, 7.704], [2.75, 2.036, 14.59], [6.535, 10.219, 10.179], [9.313, 2.744, 8.879], [1.725, 5.328, 12.394], [0.502, 9.185, 8.319], [6.3, 8.984, 18.561], [4.847, 3.562, 20.716], [2.371, 1.806, 22.474], [5.18, 5.311, 22.528], [10.429, 1.804, 22.528], [2.371, 5.309, 22.474], [3.557, 7.02, 16.823], [10.038, 5.156, 17.163], [3.737, 8.808, 21.001], [7.62, 8.81, 22.472], [6.325, 7.057, 22.102], [1.073, 3.554, 22.103], [4.847, 0.059, 20.717], [2.319, 7.059, 20.515], [1.072, 7.055, 22.102], [0.697, 0.269, 17.309], [0.814, 5.519, 15.675], [1.075, 0.054, 22.103], [8.988, 8.807, 21.0], [3.927, 2.702, 12.303], [8.538, 5.253, 18.816], [10.099, 0.056, 20.716], [4.919, 8.718, 17.132], [7.57, 7.055, 20.515], [0.776, 3.314, 17.216], [2.371, 8.807, 22.474], [1.056, 8.638, 18.646], [7.621, 5.31, 22.475], [6.199, 1.705, 18.249], [3.622, 8.681, 18.862], [7.389, 3.388, 18.442], [3.249, 5.192, 14.875], [3.082, 1.809, 18.834], [2.254, 7.066, 18.452], [2.318, 3.71, 18.459], [3.736, 5.311, 21.001], [6.322, 0.057, 22.103], [5.179, 8.808, 22.527], [7.617, 1.807, 22.472], [2.382, 7.024, 14.934], [10.267, 8.987, 16.998], [10.43, 5.305, 22.525], [2.32, 3.558, 20.518], [1.266, 8.157, 16.076], [8.986, 1.805, 21.002], [8.987, 5.306, 21.0], [5.177, 1.811, 22.529], [8.808, 8.995, 18.64], [3.779, -0.138, 16.965], [6.519, 9.853, 16.197], [10.097, 3.553, 20.717], [8.774, 1.776, 18.915], [3.737, 1.81, 21.0], [7.569, 0.057, 20.516], [8.455, 1.155, 16.463], [6.322, 3.559, 22.104], [1.808, 3.663, 15.304], [7.567, 3.559, 20.518], [9.215, 7.006, 17.064], [2.32, 0.06, 20.516], [10.098, 7.056, 20.713], [7.632, 7.243, 18.336], [5.865, 4.391, 17.934], [3.486, 5.352, 18.906], [7.464, 0.227, 18.188], [1.339, 4.01, 13.281], [4.848, 7.06, 20.714], [10.429, 8.805, 22.527], [2.341, -0.098, 18.343], [0.943, 5.503, 18.533], [4.815, 5.263, 16.53], [6.151, 6.928, 17.028], [4.463, 1.739, 17.328], [5.658, 4.403, 11.079], [10.472, 2.118, 12.699], [7.5, 5.53, 13.722], [3.396, 3.649, 16.789], [4.574, 5.082, 13.565], [10.178, 2.639, 14.944], [10.163, 1.736, 17.544], [1.682, 6.754, 13.128], [6.149, 6.285, 10.944], [7.505, 9.163, 12.06], [5.88, 4.81, 14.986], [1.572, 2.609, 9.533]]}, "run_times": ["melt and quench of 2 cells with the learned potential PET-MAD, 64 runs (157 atoms): 3,296 to 5,521 s each on 4 vCPUs (AMD EPYC, Intel Xeon).", "r²SCAN relaxation, 126 runs (157 atoms): 100 to 691 s each on 16 vCPUs (AMD EPYC, Intel Xeon).", "HSE06 single point, 4 runs (157 atoms): 333 to 671 s each on 16 vCPUs (AMD EPYC, Intel Xeon)."]}